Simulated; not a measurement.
{"title": "Later ligand exchange, on Si(100)-(2×1), with one OH and one H on each dimer, and every OH on the same side of the row: first SiH₃(NiPr₂) binds at O–H and loses NiPr₂ as HNiPr₂; and in this step the grafted group loses H as H₂ to another O–H", "sort": "later ligand exchange", "process": "Steps of this sort occur in a precursor's half-cycle of atomic layer deposition. These molecules and this surface are one of many combinations that were calculated for comparison, and need not be a working process.", "equation": "O–H* + O–SiH₃* → (O)₂SiH₂* + H₂", "notation": "A star marks what is bound to the surface. The atoms before a grafted atom count the surface's hydrogens that its ligands have taken, and it may be bonded to more. NiPr₂ is diisopropylamido.", "surface": "Si(100)-(2×1), with one OH and one H on each dimer, and every OH on the same side of the row, carrying the product of O–H* + SiH₃(NiPr₂) → O–SiH₃* + HNiPr₂. Its Si atom is bonded to one O of the face's own", "molecules": ["SiH₃(NiPr₂), (diisopropylamino)silane (DIPAS)", "H₂, hydrogen"], "series": [{"series": "on several surfaces: first SiH₃(NiPr₂) binds at X–H and loses NiPr₂ as HNiPr₂; and in this step the grafted group loses H as H₂ to another X–H", "what_changes": "the surface", "here": "Si(100)-(2×1), with one OH and one H on each dimer, and every OH on the same side of the row"}], "method": {"slab": "The slab was cut from the bulk crystal, with 7 atomic layers and an H-capped back. The lowest 2 layers and their H are held. The best arrangements from annealing with the learned potential PET-MAD-S were at most 0.01 eV lower in DFT. The cell has r²SCAN+rVV10's own lattice constants. For this record DFT relaxed all but the 32 held atoms of the slab's 87 (Si₅₇H₂₆O₄), in a periodic cell of 10.87 by 10.87 Å at 90° (1.18 nm²) that is 27.5 Å high. Any DFT that went into making the slab beforehand, as for its lattice constants, was done in our DFT code, another plane-wave PAW code.", "dft": "Plane-wave PAW DFT in VASP 6.6.1, with a cutoff of 500 eV, a 2×2 mesh of k-points shifted from Γ by 0.5 and 0.5 of a step, Gaussian smearing of 0.01 eV and a dipole correction. Each gas is one molecule in a box, at the same cutoff. The PAW datasets are VASP's H_GW, O_GW_new and Si, whose projectors are applied in real space on slabs. Structures were converged on r²SCAN+rVV10's own forces, to 0.03 eV/Å unless a doubt says otherwise, by our optimiser, in which a learned potential only chooses the next point. Each energy is then a single point from a fresh start, with its total moment held at a whole number. Where a closed shell on a slab had orbitals that polarise easily, or a narrow gap, a start with opposed moments was tried too, and a triplet if that won, if the gap was narrow or, in r²SCAN+rVV10, if one atom had filled and empty levels close together. A molecule with a small gap was tried at other total moments. Other methods began from r²SCAN+rVV10's moments, and on a slab kept an open shell's total. The lowest state is given, and that search can miss a lower one. The values in HSE06-D3(BJ), rev-vdW-DF2 and RPBE are such single points on r²SCAN+rVV10's structures, and not those methods' own minima or saddles. RPBE has no dispersion term, so can put a state that dispersion binds, as it does a large adsorbed molecule, far too high. Short launches in RPBE start each run, seed its spins, and print the charges of r²SCAN+rVV10's orbitals, which they then hold still. Their energies and forces, of which VASP can warn, aren't used.", "search": "Paths were searched with the potential PET-MAD (PET-MAD-S 1.6, learned from r²SCAN without spin), with D3(BJ) added. From 6 choices of reacting atoms it relaxed 224 poses with the bonds half made, tried to climb from 32 of them to saddles, and drove the bonds from 20 other starts, and found 52 paths, repeats included. A second learned potential made 167 further searches for saddles. The path that is given began as the second potential's proposal. 5 of the lowest paths were then tried in DFT. The record gives one that runs downhill from the gas if there is one, and otherwise the lowest, preferring those without side reactions. Each saddle has a negative curvature in DFT, and was followed down on both sides. A lower path, or another reaction altogether, may exist.", "clusters": "A value “on a cluster” is the slab's in HSE06-D3(BJ), plus the named method's less HSE06-D3(BJ)'s on H8O2Si2, which is cut from each structure around the reacting atoms, with H on its 4 cut bonds. A gas is its own cluster. Those runs are PySCF's, all-electron and scalar-relativistic (X2C), with density fitting and no counterpoise correction. The functionals are in x2c-TZVPPall with added diffuse functions, and the VV10 and rVV10 terms are evaluated on densities that were converged without them. CCSD(T) is on restricted Hartree–Fock orbitals in x2c-TZVPPall, with a frozen core, and without the empty natural orbitals that MP2 and HSE06 hardly fill. MP2 adds those orbitals and the step to x2c-QZVPPall with diffuse functions, without extrapolating. Whatever the cluster leaves out, such as most of a molecule's binding by dispersion, stays the hybrid's. As a test of the cut, the change from r²SCAN+rVV10 to HSE06-D3(BJ) in the barrier differs by 0.03 eV between cluster and slab, or 2% of that value. In six other cases, ωB97M-V's values on a cluster lay a mean 0.07 eV (6%) from its values on the whole slab in our DFT code, mostly binding more, and 0.19 eV (25%) for one adsorption.", "zero_point_terms": "They are harmonic, from the vibrations of 8 atoms at and around the reacting bonds, with all the others held. Each is for r²SCAN+rVV10's own states, and needn't suit a method whose value is between others. DFT's are from central differences of 0.03 Å, which soften the turning of an X–H, so that a free H₂'s or HF's reads up to about 200i cm⁻¹. "}, "known_errors": ["This sort of step missed our check against measurements. Against 4 measured apparent activation energies, of silanes with silica's OH and of water with Al–CH₃, with zero-point terms added, r²SCAN+rVV10 was off by 0.27 eV on average (31% of their mean size), and too low in 2. On the same structures the error was 0.26 eV (30%) in HSE06-D3(BJ), 0.28 eV (33%) in rev-vdW-DF2, 0.48 eV (56%) in RPBE. Of 5 differences over 0.3 eV between those cases, r²SCAN+rVV10 had the right sign in 3, and was off by 0.45 eV (55%) on average. One reference was measured in supercritical CO₂, and one is our slope through two measured rates. No barrier of a metal precursor, or on a nitride, was checked. As a rough test of energies, one molecule's ligand exchanges in r²SCAN+rVV10 released this share of a whole cycle's measured heat, which includes the film's condensation: 72% for Al₂O₃. These checks, and any counts of repeated searches, are from calculations in our DFT code, another code. On our DFT code's structures for 81 cases, VASP's barriers and energies differed from that code's by a mean 0.016 eV in r²SCAN+rVV10 (1.4% of their mean size), by 0.009 eV or less in HSE06-D3(BJ) and RPBE (under 1%), and by 0.031 eV in rev-vdW-DF2 (3%). In the 38 quickest of 64 cases that were repeated whole, r²SCAN+rVV10's values differed by a median 0.013 eV (1%). But three of those searches ended with another path or site, and had values up to fourfold, or 1.5 eV, apart.", "In 97 random steps of this kind, searched with one potential, a second search with twice the tries found a path more than 0.1 eV lower, or one with no barrier, in 16, where barriers averaged 0.9 eV. Three slower ones hadn't ended, and neither search can find a mechanism that wasn't among its routes.", "In our DFT code, a finer k-mesh moved barriers and reaction energies by under 0.01 eV on average (under 1%), and by 0.17 eV at most.", "Energies are electronic ones, extrapolated to no smearing, with no zero-point, thermal or entropy terms and no spin–orbit coupling. They hold for this slab and coverage, and the slab's size wasn't varied for this case."], "doubts": ["Some of these results are doubtful; see the notes after them."], "reacting_bonds": {"site_and_mechanism": "at an OH bonded to one Si, with that group's own hydrogen", "bonds_to_form": ["H74–H87", "Si84–O73"], "bonds_to_break": ["O73–H74", "Si84–H87"]}, "outcome": "One saddle was found on the path.", "values": [{"quantity": "barrier", "definition": "The energy of the saddle less that of the surface before the step.", "eV": {"r²SCAN+rVV10": 1.6, "CCSD(T) on a cluster": 1.83, "HSE06-D3(BJ)": 1.67, "rev-vdW-DF2": 1.54, "RPBE": 1.74, "ωB97M-V on a cluster": 1.76}, "agreement": "The slab's 3 methods with dispersion span 0.13 eV, or 8% of r²SCAN+rVV10's value.", "zero_point_term_to_add_eV": {"r²SCAN+rVV10": -0.08}}, {"quantity": "reverse barrier", "definition": "The energy of the saddle less that of the path's end.", "eV": {"r²SCAN+rVV10": 2.24, "CCSD(T) on a cluster": 2.5, "HSE06-D3(BJ)": 2.21, "rev-vdW-DF2": 2.19, "RPBE": 2.24, "ωB97M-V on a cluster": 2.39}, "agreement": "The slab's 3 methods with dispersion span 0.05 eV, or 2% of r²SCAN+rVV10's value.", "zero_point_term_to_add_eV": {"r²SCAN+rVV10": 0.07}}, {"quantity": "reaction energy", "definition": "The energy of the products apart less that of the surface before the step. It's negative where the step releases energy. The surface after was relaxed from this path's end, and may not be in its lowest form.", "eV": {"r²SCAN+rVV10": -0.6, "CCSD(T) on a cluster": -0.61, "HSE06-D3(BJ)": -0.48, "rev-vdW-DF2": -0.6, "RPBE": -0.55, "ωB97M-V on a cluster": -0.57}, "agreement": "The slab's 3 methods with dispersion agree on the sign, and span 0.12 eV, or 20% of r²SCAN+rVV10's value. RPBE, without dispersion, has the same sign as r²SCAN+rVV10.", "zero_point_term_to_add_eV": {"r²SCAN+rVV10": -0.18}}, {"quantity": "reaction energy before anything leaves", "definition": "The energy of the path's end less that of the surface before the step.", "eV": {"r²SCAN+rVV10": -0.64, "CCSD(T) on a cluster": -0.66, "HSE06-D3(BJ)": -0.54, "rev-vdW-DF2": -0.65, "RPBE": -0.51, "ωB97M-V on a cluster": -0.63}, "agreement": "The slab's 3 methods with dispersion agree on the sign, and span 0.11 eV, or 17% of r²SCAN+rVV10's value. RPBE, without dispersion, has the same sign as r²SCAN+rVV10.", "zero_point_term_to_add_eV": {"r²SCAN+rVV10": -0.15}}, {"quantity": "desorption energy of what leaves", "definition": "The energy of the products apart less that of the path's end. It includes the surface's relaxation afterwards, and no barrier to it was searched for.", "eV": {"r²SCAN+rVV10": 0.04, "CCSD(T) on a cluster": 0.05, "HSE06-D3(BJ)": 0.06, "rev-vdW-DF2": 0.05, "RPBE": -0.04, "ωB97M-V on a cluster": 0.05}, "agreement": "The slab's 3 methods with dispersion agree on the sign, and span 0.02 eV. RPBE, without dispersion, has the opposite sign to r²SCAN+rVV10.", "zero_point_term_to_add_eV": {"r²SCAN+rVV10": -0.03}}], "rate_constants": {"about": "log₁₀ of rates in s⁻¹ over one saddle at one site, by harmonic transition-state theory. Each takes its method's energies, and r²SCAN+rVV10's quantum vibrations of the atoms that the zero-point terms cover, with those under 50 cm⁻¹ raised to that. The spread is that of the methods with dispersion. It isn't the whole error, since tunnelling, other paths, anharmonic motion and the other atoms' entropy are left out. None is given where a barrier is too low for the theory, or from a molecule that the method binds by under 3kT. They haven't been checked against measurements, and aren't rates of growth or etching.", "tables": [{"of": "From the surface before the step over the saddle.", "rates": [{"celsius": 100, "log10_per_second": {"r²SCAN+rVV10": -9.0, "CCSD(T) on a cluster": -12.2, "HSE06-D3(BJ)": -9.9, "rev-vdW-DF2": -8.2, "RPBE": -10.9, "ωB97M-V on a cluster": -11.2}, "spread_in_decades": 4.0}, {"celsius": 200, "log10_per_second": {"r²SCAN+rVV10": -4.8, "CCSD(T) on a cluster": -7.3, "HSE06-D3(BJ)": -5.5, "rev-vdW-DF2": -4.2, "RPBE": -6.3, "ωB97M-V on a cluster": -6.5}, "spread_in_decades": 3.1}, {"celsius": 300, "log10_per_second": {"r²SCAN+rVV10": -2.0, "CCSD(T) on a cluster": -4.1, "HSE06-D3(BJ)": -2.6, "rev-vdW-DF2": -1.5, "RPBE": -3.3, "ωB97M-V on a cluster": -3.5}, "spread_in_decades": 2.6}, {"celsius": 400, "log10_per_second": {"r²SCAN+rVV10": -0.1, "CCSD(T) on a cluster": -1.8, "HSE06-D3(BJ)": -0.6, "rev-vdW-DF2": 0.3, "RPBE": -1.1, "ωB97M-V on a cluster": -1.3}, "spread_in_decades": 2.1}]}]}, "notes": ["A separate search over sites and conformers found no product of this equation alone that lies more than 0.05 eV below this path's.", "HSE06-D3(BJ)'s exact exchange is on VASP's coarser grid (PRECFOCK = Fast). "], "states": {"about": "All of these are r²SCAN+rVV10's, unless a key names another method. An atom's number is its place in the cell, and a bonded neighbour is any atom within about 1.3 times the sum of the covalent radii, which at a saddle can be a mere contact. Energies count from the surface before the step, with any arriving gas far away. An imaginary wavenumber is from DFT's curvature along a direction that the optimiser's model gave, so its size is roughly a lower limit. Stiff vibrations are the harmonic ones above 1300 cm⁻¹, of the atoms around the reacting bonds alone. A slab's gap and edges are those of the whole thin slab at its k-points, surface states and underside included, so they aren't the material's own. Those points omit Γ, so they can overstate even the slab's gap, and serve only to compare states. Where a molecule has no bound empty level, its LUMO is a state of its box. The dipole is the whole cell's, and is positive where its positive end is on top. Bader's charges are left out where their basins were doubtful, and on a slab with covalent bonds between like atoms, where their signs can mislead. Hirshfeld's are on another scale, and are usually several times smaller. ", "in_order": [{"state": "the surface before the step", "is": "a minimum", "energy_eV": 0.0, "lengths_Å": {"H74–H87": 3.66, "Si84–O73": 3.47, "O73–H74": 0.96, "Si84–H87": 1.48}, "stiff_vibrations_per_cm": [2207, 2210, 2242, 3779], "bonded_neighbours_Å": {"O73": "H74 0.96, Si49 1.66", "H74": "O73 0.96", "Si84": "H85 1.48, H86 1.48, H87 1.48, O83 1.64", "H87": "Si84 1.48"}, "hirshfeld_charges_e": {"O73": -0.29, "H74": 0.17, "Si84": 0.37, "H87": -0.08}, "gap_eV": {"r²SCAN+rVV10": 1.54, "HSE06-D3(BJ)": 1.99}, "band_edges_from_the_vacuum_eV": {"r²SCAN+rVV10": {"highest_filled": -4.99, "lowest_empty": -3.45}, "HSE06-D3(BJ)": {"highest_filled": -5.28, "lowest_empty": -3.29}}, "dipole_e_Å": 0.18}, {"state": "the path's start", "is": "a minimum", "energy_eV": 0.0, "lengths_Å": {"H74–H87": 3.58, "Si84–O73": 3.46, "O73–H74": 0.96, "Si84–H87": 1.48}}, {"state": "the saddle", "is": "a saddle", "energy_eV": 1.6, "lengths_Å": {"H74–H87": 1.15, "Si84–O73": 1.87, "O73–H74": 1.13, "Si84–H87": 1.7}, "angles_deg": {"O73–H74–H87": 134, "Si84–H87–H74": 81, "H74–O73–Si84": 74, "H87–Si84–O73": 72}, "imaginary_wavenumber_per_cm": 1187, "stiff_vibrations_per_cm": [1645, 2017, 2041, 2194], "bonded_neighbours_Å": {"O73": "H74 1.13, Si49 1.72, Si84 1.87", "H74": "O73 1.13, Si84 1.89", "Si84": "H85 1.48, H86 1.51, H87 1.70, H74 1.89, O83 1.67, O73 1.87", "H87": "Si84 1.70"}, "hirshfeld_charges_e": {"O73": -0.22, "H74": 0.09, "Si84": 0.37, "H87": -0.1}, "gap_eV": {"r²SCAN+rVV10": 1.56, "HSE06-D3(BJ)": 2.0}, "dipole_e_Å": 0.01}, {"state": "the path's end", "is": "a minimum", "energy_eV": -0.64, "lengths_Å": {"H74–H87": 0.75, "Si84–O73": 1.65, "O73–H74": 2.83, "Si84–H87": 3.39}, "stiff_vibrations_per_cm": [2199, 2279, 4348], "bonded_neighbours_Å": {"O73": "Si84 1.65, Si49 1.67", "H74": "H87 0.75", "Si84": "H85 1.47, H86 1.48, O73 1.65, O83 1.65", "H87": "H74 0.75"}, "hirshfeld_charges_e": {"O73": -0.3, "H74": -0.01, "Si84": 0.44, "H87": 0.0}, "gap_eV": {"r²SCAN+rVV10": 1.55, "HSE06-D3(BJ)": 1.99}, "dipole_e_Å": 0.09}, {"state": "the surface after the step", "is": "a minimum", "lengths_Å": {"Si84–O73": 1.65}, "stiff_vibrations_per_cm": [2201, 2275], "bonded_neighbours_Å": {"O73": "Si84 1.65, Si49 1.67", "Si84": "H85 1.47, H86 1.48, O73 1.65, O83 1.65"}, "hirshfeld_charges_e": {"O73": -0.31, "Si84": 0.44}, "gap_eV": {"r²SCAN+rVV10": 1.56, "HSE06-D3(BJ)": 1.99}, "band_edges_from_the_vacuum_eV": {"r²SCAN+rVV10": {"highest_filled": -5.13, "lowest_empty": -3.58}, "HSE06-D3(BJ)": {"highest_filled": -5.43, "lowest_empty": -3.43}}, "dipole_e_Å": 0.08}, {"state": "the leaving gas", "is": "a molecule of H₂", "lengths_Å": {"H74–H87": 0.74}, "stiff_vibrations_per_cm": [4375], "bonded_neighbours_Å": {"H74": "H87 0.74", "H87": "H74 0.74"}, "hirshfeld_charges_e": {"H74": 0.0, "H87": 0.0}, "homo_lumo_gap_eV": {"r²SCAN+rVV10": 10.86, "HSE06-D3(BJ)": 11.46}}]}, "structures": {"about": "Positions in Å of the reacting groups and the atoms that hold them, with the vacuum along +z. The slab is periodic in its plane, so two bonded atoms may be printed a cell apart. The minima and saddles are r²SCAN+rVV10's.", "the path's start": "Si49 3.24 4.95 14.94; O73 2.80 5.42 16.47; H74 3.36 6.09 16.87; O83 0.05 2.55 16.50; Si84 -0.15 3.89 17.42; H85 -1.46 3.77 18.10; H86 -0.15 5.10 16.56; H87 0.92 3.98 18.43", "the saddle": "Si49 3.18 4.86 14.89; O73 2.52 5.00 16.47; H74 2.68 4.29 17.33; O83 0.35 2.89 16.46; Si84 0.83 4.39 16.98; H85 0.11 4.92 18.17; H86 0.24 5.25 15.89; H87 1.98 3.71 18.03", "the path's end": "Si49 3.15 4.83 14.93; O73 2.45 4.91 16.44; H74 3.30 2.91 18.23; O83 0.47 2.98 16.43; Si84 0.92 4.50 16.90; H85 0.85 4.56 18.37; H86 -0.02 5.46 16.26; H87 2.93 2.41 18.65"}, "notes_on_the_results": {"doubts": ["The step draws O83 and O73, which are to hold Si84, from 3.9 to 2.8 Å apart. Its energies include any strain of that, and may be far lower at a closer pair."]}, "run_times": ["search for the lowest product with the learned potential PET-MAD and D3(BJ), 2 runs (87 to 109 atoms): 347 to 355 s each on 16 vCPUs (AMD EPYC, Intel Xeon).", "first guesses at the step's saddles with the learned potential PET-MAD and D3(BJ), 2 runs (87 to 109 atoms): 346 to 369 s each on 16 vCPUs (AMD EPYC).", "relaxations with a learned potential, and not DFT, 2 runs (85 to 87 atoms): 8 to 27 s each on one shared H100.", "checks of the proposed structures with the learned potential PET-MAD and D3(BJ), 3 runs (87 to 109 atoms): 30 to 126 s each on 8 vCPUs (AMD EPYC).", "search for the step's paths with the learned potential PET-MAD and D3(BJ) (87 atoms): 2,104 s on 16 vCPUs (AMD EPYC).", "searches for saddles and their ends with a learned potential, and not DFT, 3 runs (87 atoms): 29 to 92 s each on one shared H100.", "single points of a molecule or a capped cluster in HSE06-D3(BJ), ωB97M-V, r²SCAN+rVV10, in a triple-zeta basis, in PySCF, 5 runs (2 to 12 atoms): 4 to 53 s each on 8 vCPUs (Intel Xeon).", "CCSD(T) of a molecule or a capped cluster in a triple-zeta basis, with MP2 in a quadruple-zeta one, in PySCF, 5 runs (2 to 12 atoms): 4 to 43 s each on 8 vCPUs (Intel Xeon)."]}